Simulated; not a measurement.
{"step": "SiH2Cl2* → SiHCl2* + H*", "covered_by": "N(CH3)2*, 5 in the cell, or 3.7 a nm²", "face": "Mo₃Si(110)", "about": "Part of a network of reactions for the thermal atomic layer deposition of Mo3Si on itself. The slab was cut from the crystal at rev-vdW-DF2's lattice (a = 4.891 Å), and is 6.7 Å thick, with its lowest 44% of atoms held and Si outermost. In rev-vdW-DF2 it had the lowest surface energy of 15 endings of 5 low-index faces that aren't polar, each in its smallest cell, at chemical potentials midway between those of the film's equilibria with its two neighbouring solids. In rev-vdW-DF2's tests of this slab with Cl, CO and an adatom, a finer k-mesh than the energies' moved an energy of adsorption by up to 0.008 eV (0.5%), a wider cell (where the site was the same) by 0.005 eV (0.3%), and more held layers by 0.05 eV (3.1%), where the percentages are of those energies' mean size.", "method": "Plane-wave PAW DFT in our DFT code. rev-vdW-DF2 made the structures and vibrations, from starts that learned potentials proposed, and r²SCAN+rVV10, optB88-vdW and RPBE are single points on those structures. optB88-vdW is close kin to rev-vdW-DF2, so their agreement shows little. RPBE has no dispersion, so it binds large fragments too weakly, to the slab and to each other. A star marks what is adsorbed. Energies are electronic, with no zero-point energy unless they say so. PET-MAD ran with D3 dispersion. The slab is Mo48Si24, with its lowest 32 atoms held, in a cell of 1.35 nm² by 22.5 Å, with a dipole correction. Its k-mesh is 2×2 shifted for structures and 3×3 shifted for energies, which are extrapolated from a Gaussian smearing of 0.2 eV. Each energy had a search for lower electronic states. rev-vdW-DF2's also tested for a magnet, and the other methods have spin only where it found one. In a bond or a structure the slab's atoms are marked (s) and the layer's (l), and z is from the slab's highest atom under the layer alone. Atoms count as bonded within 1.22 times the sum of their covalent radii plus 0.1 Å, and hollows of different stacking aren't told apart. Wavenumbers are with the slab held still, so by the reduced mass the stretch of a bond to one of its atoms is too low, by up to about half where that atom is much the lighter. The layer is held still too, so the stretch of a heavy atom's bond to one of its light atoms can be several times too low. The layer's copies are spectators, and whatever the equation names is added to them. Every structure has that same count, which stay whole on the slab but are arranged anew, and its energy is taken against the layer alone, as its own search arranged it, which needn't be the lowest way. What is added can squeeze the spectators into the rest of a small cell, which can cost more than on a wide face at this coverage. Only a metal atom that is added, bare or in a complex, may bond to spectators, and not if one of its ligands is their like. Any other bond to one counts as another species, and so as another step. Whether such a layer would form, or last at a process's temperature, isn't tested here. Each reactant and product is at its lowest found, in a cell of its own with the whole layer. But SiH2Cl2* was sought by landing the free molecule, so a lower form may lie behind a barrier. A path may pass through such a form, and the values still count from the given one.", "the_layer_alone_in_rev-vdW-DF2": {"copies_by_their_bonds": {"N to 1 Mo and 1 Si": 3, "N to 1 Si": 2}}, "search": "The learned potential PET-MAD began 18 scans and 40 guesses with the bonds half made, tried tops in 64 further arrangements of the spectators, and refined the lowest. DFT tried 3 of its lowest paths, and a lower one may exist. Moves between sites, of the spectators too, are taken to be faster than the step.", "known_errors": ["Against 15 barriers of small molecules on Ru, Rh, Ir and NiAl, derived from measurements (three are those of functionals that match molecular beams, one of them RPBE), the mean absolute error was 0.41 eV (46% of the mean size) in rev-vdW-DF2, 0.50 (55%) in r²SCAN+rVV10, 0.35 (39%) in optB88-vdW and 0.16 (18%) in RPBE. On average rev-vdW-DF2 put the 7 from the gas 0.56 eV (77%) too low, the 5 splittings on the surface 0.29 eV (31%) too low and the 3 recombinations 0.28 eV (22%) too high. In rev-vdW-DF2, 29 differences between them of over 0.2 eV (0.87 on average) were 58% off, and 86% had the right sign. So rev-vdW-DF2 missed our pass mark (0.2 eV and 25%, with differences under 50% off and 85% right in sign). RPBE met it. Trends between faces are barely tested. No measured case had a halogen, a precursor or a large ligand, or was on Mo or a silicide.", "That check is of clean faces. Among spectators only two values were checked, water's binding among O on Ru and CO's barrier to burning among O on Rh (with 0.44 of a layer, against the measured 0.5), and the mean absolute error was 0.18 eV (20% of the mean size) in rev-vdW-DF2, 0.33 (37%) in r²SCAN+rVV10, 0.18 (21%) in optB88-vdW and 0.27 (30%) in RPBE. These are too few for a pass.", "A lower arrangement may exist. A fragment that is no step's reactant has seldom had such a start.", "Of 161 random states and tops on covered faces, a search twice as long from another seed found one lower by over 0.1 eV for 29 (18%), by 1.12 eV at most, and only a higher one for 25. It found one for 1 of the 2 that had none.", "In 14 random cases with no spin in the narrower cells, VASP's r²SCAN+rVV10 gave the saddles' heights over their two ends within 0.008 eV of this program's on average (1.0% of their mean size), and 0.04 eV at worst."], "outcome": "The top is a saddle that was converged on DFT's forces, with a negative curvature along its mode. DFT relaxations from its two sides gave the structures before and after it. Those could stop at 0.05 eV/Å, so either may be a shelf and no true minimum.", "top_above_the_reactants_eV": {"covered": {"rev-vdW-DF2": 0.28, "r²SCAN+rVV10": 0.32, "optB88-vdW": 0.31, "RPBE": 0.44, "range": "0.16 eV, 47% of their mean size (0.04 eV without RPBE)"}, "clean": {"rev-vdW-DF2": 0.15, "r²SCAN+rVV10": 0.19, "optB88-vdW": 0.15, "RPBE": 0.14}}, "top_above_the_free_molecule_eV": {"covered": {"rev-vdW-DF2": -0.92, "r²SCAN+rVV10": -1.12, "optB88-vdW": -0.95, "RPBE": 0.2, "range": "1.32 eV, 166% of their mean size (0.20 eV without RPBE)", "signs": "differ, but only by RPBE's"}, "clean": {"rev-vdW-DF2": -1.41, "r²SCAN+rVV10": -1.48, "optB88-vdW": -1.29, "RPBE": -0.62}}, "top_above_the_products_eV": {"covered": {"rev-vdW-DF2": 0.14, "r²SCAN+rVV10": 0.09, "optB88-vdW": 0.07, "RPBE": -0.13, "range": "0.27 eV, 251% of their mean size (0.07 eV without RPBE)"}, "clean": {"rev-vdW-DF2": -0.06, "r²SCAN+rVV10": -0.09, "optB88-vdW": -0.07, "RPBE": -0.09}}, "reaction_energy_eV": {"covered": {"rev-vdW-DF2": 0.14, "r²SCAN+rVV10": 0.23, "optB88-vdW": 0.24, "RPBE": 0.58, "range": "0.44 eV, 148% of their mean size (0.10 eV without RPBE)", "signs": "agree"}, "clean": {"rev-vdW-DF2": 0.22, "r²SCAN+rVV10": 0.29, "optB88-vdW": 0.22, "RPBE": 0.24}}, "rise_of_the_top_from_the_clean_face_eV": {"rev-vdW-DF2": 0.49, "r²SCAN+rVV10": 0.36, "optB88-vdW": 0.34, "RPBE": 0.82, "range": "0.48 eV, 96% of their mean size (0.15 eV without RPBE)", "signs": "agree"}, "entrance": "PET-MAD pressed the molecule through the layer onto the slab and lifted it off in several ways, and DFT relaxed only the highest point of the lowest one or two, with the height of its centre held and springs that keep its bonds from stretching far, which can raise it. A point whose layer then moved by over 0.8 Å is passed over, so the easiest way in may be lower. It lay 2.6 Å from the slab, and at -0.08 eV against the free molecule in rev-vdW-DF2. So no clear barrier over the gas was seen, but the potential may hide one further in. The layer moved by up to 0.8 Å in that relaxation, so a point further in may lie higher.", "rates": {"about": "By transition-state theory, at kT/h over the highest in free energy of the top and the two sides, with no tunnelling, diffusion or count of equivalent paths. Where two fragments meet, a constant is per site, and is to be multiplied by both coverages. The adsorbate's atoms vibrate harmonically on a rigid slab, with imaginary modes and those under 50 cm⁻¹ raised to that, which understates the entropy of what is loosely bound. They leave out the layer's own vibrations and the entropy of its arrangements.", "°C": [200, 300, 400], "forward": {"rev-vdW-DF2_zero_point_change_to_the_top_eV": -0.05, "rev-vdW-DF2_prefactor_over_the_top_at_300_°C_per_s": "1.3e+13", "log10_rate_constant_per_s": {"rev-vdW-DF2": [10.6, 11.1, 11.4], "r²SCAN+rVV10": [10.2, 10.7, 11.1], "optB88-vdW": [10.3, 10.8, 11.2], "RPBE": [7.1, 8.2, 9.0], "range": [3.5, 2.9, 2.4], "range_without_RPBE": [0.4, 0.4, 0.3]}}, "backward": {"rev-vdW-DF2_zero_point_change_to_the_top_eV": -0.04, "rev-vdW-DF2_prefactor_over_the_top_at_300_°C_per_s": "1.1e+13", "log10_rate_constant_per_s": {"rev-vdW-DF2": [11.9, 12.1, 12.3], "r²SCAN+rVV10": [12.4, 12.5, 12.7], "optB88-vdW": [12.6, 12.8, 12.9], "RPBE": [13.0, 13.1, 13.1], "range": [1.1, 1.0, 0.8], "range_without_RPBE": [0.7, 0.7, 0.6]}}, "from_the_gas": {"about": "Of an ideal gas that is trapped at every collision, and then either leaves or takes this step, on 15 sites a nm². It assumes a free way to where the path begins, which may be a ready hole in the layer, so the real chance may be orders of magnitude lower.", "collisions_per_site_and_s_at_10_Pa": [8000.0, 7300.0, 6700.0], "log10_chance_per_collision_if_the_way_in_is_free": {"rev-vdW-DF2": [0.0, 0.0, 0.0], "r²SCAN+rVV10": [0.0, 0.0, 0.0], "optB88-vdW": [0.0, 0.0, 0.0], "RPBE": [-8.2, -7.4, -6.8], "range": [8.2, 7.4, 6.8], "range_without_RPBE": [0.0, 0.0, 0.0]}}}, "in_rev-vdW-DF2": {"apart": {"SiH2Cl2*": "Si to 2 Mo and 2 Si; H to 1 Mo (×2)", "SiHCl2*": "Si to 2 Mo and 2 Si; H to 1 Mo", "H*": "H to 3 Mo"}, "along_the_path": {"before": {"eV_against_the_top_on_the_structures_mesh": -0.09, "parting_Si2–H3_Å": 1.72, "bonded": "Si to 2 Mo and 2 Si; H to 1 Mo (×2)"}, "top": {"eV_against_the_top_on_the_structures_mesh": 0.0, "parting_Si2–H3_Å": 2.21, "bonded": "Si to 2 Mo and 2 Si; H to 1 Mo (×2)"}, "after": {"eV_against_the_top_on_the_structures_mesh": -0.01, "parting_Si2–H3_Å": 2.47, "bonded": "Si to 2 Mo and 2 Si; H to 1 Mo and 1 Si; H to 1 Mo"}}, "at_the_top": {"bonds_to_the_slab_Å": {"Si2–Mo(s)": [2.48, 2.68], "Si2–Si(s)": [2.74, 2.74], "H3–Mo(s)": [1.76], "H4–Mo(s)": [1.85]}, "own_bonds_Å": {"Cl1–Si2": 2.14, "Si2–H4": 1.66, "Si2–Cl5": 2.14}, "bader_charge_e": -0.73, "bader_charges_e": {"Cl1": -0.73, "Si2": 1.6, "H3": -0.3, "H4": -0.56, "Cl5": -0.73}, "work_function_eV": {"the_layer_alone": 3.42, "with_it": 4.11}, "wavenumbers_cm-1": "374i 65 89 110 137 148 237 268 417 462 585 648 1290 1444 1729", "to_the_nearest_spectators_Å": ["H3–H(l) 2.00", "Cl5–H(l) 2.70", "H3–C(l) 2.78"], "structure_Å": "Cl1 0.00 0.00 2.91; Si2 1.54 0.30 1.46; H3 0.63 2.26 1.00; H4 2.03 -1.28 1.23; Cl5 3.08 0.60 2.92; Mo(s) 1.99 -1.31 -0.63; Mo(s) 1.17 1.66 -0.57; Si(s) -0.45 -0.46 -0.27; Si(s) 3.62 0.85 -0.25; H(l) 1.73 3.78 1.68; H(l) 5.06 2.16 1.93; C(l) -1.66 3.19 2.28"}}, "notes": ["Where a top lies below the reactants or the products, the barrier is only the rise to the higher of those."], "doubts": ["Some of these results are doubtful; see the notes after them."], "notes_on_the_results": {"doubts": ["In rev-vdW-DF2 2 of 3 starts of SiH2Cl2* on the clean face didn't stay as they were. The lowest of those became SiHCl2* + H*, 0.31 eV above the given state, which may be short-lived."]}, "run_times": ["a search for a fragment's layers with the learned potential PET-MAD (162 atoms): 3,865 s on 16 vCPUs (AMD EPYC).", "anneals by molecular dynamics, and relaxations with a learned potential, and not DFT (117 atoms): 123 s on one shared H100.", "relaxations with a learned potential, and not DFT (117 atoms): 2 s on one shared H100.", "rev-vdW-DF2 relaxation of a slab in our DFT code, 5 runs (117 atoms): 153 to 322 s each on 16 vCPUs (AMD EPYC, Intel Xeon).", "rev-vdW-DF2 single point on a slab in our DFT code, with a search for lower electronic states, 4 runs (117 to 122 atoms): 31 to 558 s each on 16 vCPUs (AMD EPYC).", "a search for a fragment's poses with the learned potential PET-MAD (77 atoms): 263 s on 16 vCPUs (AMD EPYC).", "a search for a step's saddles with the learned potential PET-MAD, 2 runs (77 to 122 atoms): 281 to 1,167 s each on 16 vCPUs (AMD EPYC, Intel Xeon).", "a search for a fragment's poses among spectators with the learned potential PET-MAD (122 atoms): 1,076 s on 16 vCPUs (Intel Xeon).", "rev-vdW-DF2 search for a saddle and its ends in our DFT code, with the learned potential PET-MAD choosing the steps (122 atoms): 1,220 s on 16 vCPUs (Intel Xeon).", "r²SCAN+rVV10 single point on a slab in our DFT code, with a search for lower electronic states, 2 runs (117 to 122 atoms): 255 to 651 s each on 16 vCPUs (Intel Xeon).", "optB88-vdW single point on a slab in our DFT code, with a search for lower electronic states, 2 runs (117 to 122 atoms): 49 to 50 s each on 16 vCPUs (AMD EPYC).", "RPBE single point on a slab in our DFT code, with a search for lower electronic states, 2 runs (117 to 122 atoms): 48 to 68 s each on 16 vCPUs (AMD EPYC, Intel Xeon).", "rev-vdW-DF2 force constants of an adsorbate by finite differences in our DFT code (122 atoms): 1,199 s on 16 vCPUs (Intel Xeon)."]}